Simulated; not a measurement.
{"formula": "NiRh5Pt6", "space_group": "Immm", "property": "orbital make-up of the electronic states", "method": {"name": "r²SCAN, with Löwdin's projections of the states", "program": "our DFT code", "known_error": "In our tests on 61 crystals, our DFT code and VASP agreed within 0.05 eV on a centre and 1 point on a share nine times in ten, but another choice of orbitals often changes a share by 10 to 60% of itself, and typically moves a centre by 0.1 eV, or by 0.3 for an early metal's d and 0.7 for a metal's p."}, "notes": ["Our DFT code projects the states on free atoms' orbitals, made orthogonal by Löwdin's method, and our own script averages over energy, so counts and shares are approximate.", "A shell's centre is the mean energy of the middle 80% of its filled states, over all its element's atoms, and its marks are the means around their 10% and 90% points. Its count includes its share of the bonds, so a formally empty shell has one too.", "Energies are from the Fermi level, and states are counted down to −12 eV. A shell may have gaps between its marks, so its centre is a mean and needn't be a level. Weight in a distant band can pull a mark far out, and the centre too.", "Densities of states are of both spins, and are converged to about 5%, except beside narrow peaks and in dips. Those at the Fermi level are averaged over about 0.1 eV, so beside a steep edge they take in its tail.", "The rest of the states lies in shells that aren't named, such as most elements' outer s, or in no orbital, as between the atoms. Most metals' empty p shells aren't projected on, so their neighbours' counts and shares take in part of that weight.", "These states are calculated without spin–orbit coupling, which would split Pt 5d.", "The remaining notes are on the crystal's structure and ground state.", "The magnetic orders were compared without spin–orbit coupling, which is strong on Rh, and can change which is lowest.", "r²SCAN can give a metal moments that are too large, or that the real one lacks, and can choose the wrong order."], "values": {"filled_shells": {"Ni 3d": {"electrons_per_atom": 8.7, "centre_eV": -2.11, "lower_mark_eV": -4.3, "upper_mark_eV": -0.6}, "Rh 4d": {"electrons_per_atom": 8.2, "centre_eV": -2.79, "lower_mark_eV": -5.8, "upper_mark_eV": -0.5}, "Pt 5d": {"electrons_per_atom": 8.9, "centre_eV": -3.8, "lower_mark_eV": -6.1, "upper_mark_eV": -1.0}}, "states_at_the_fermi_level_per_eV_per_atom": 1.33, "mean_states_per_eV_per_atom_in_ranges_from_the_fermi_level": {"−1.5 to 0 eV": 1.32, "−0.3 to 0 eV": 1.36, "0 to 0.3 eV": 1.28, "0 to 1.5 eV": 0.79}, "shares_at_the_fermi_level_percent": {"Rh 4d": 49, "Pt 5d": 38, "Ni 3d": 9, "the rest": 4}, "states_at_the_fermi_level_per_eV_per_atom_of_its_element": {"Ni 3d": 1.41, "Rh 4d": 1.58, "Pt 5d": 1.0}}, "structure": {"cell": {"a": 3.856, "b": 7.732, "c": 11.562}, "sites": [["Ni", "2a", 0, 0, 0], ["Rh", "2d", 0.5, 0, 0.5], ["Rh", "4i", 0, 0, 0.335], ["Rh", "4j", 0.5, 0, 0.1665], ["Pt", "4h", 0, 0.2565, 0.5], ["Pt", "8l", 0, 0.2469, 0.1655]], "relaxed_in": "r²SCAN", "starting_structure": "a calculated one from the Alexandria database"}, "ground_state": {"method": "r²SCAN", "program": "our DFT code", "energy_above_hull_meV_per_atom": 15, "magnetic_order": "ferromagnetic"}, "notes_on_the_results": {"notes": ["Within 1.5 eV of the Fermi level the density of states, per eV and atom and averaged over about 0.1 eV, is highest (1.44) at −0.35 eV. Within 1.5 eV of the Fermi level it is lowest (0.26) at +1.35 eV."]}, "run_times": {"this_property": ["Our DFT code, r²SCAN single point with density of states (12 atoms, 10×10×10 k-mesh, 19×19×19 k-mesh for the density of states, spin-polarised): 3.0 min on 16 vCPUs (AMD EPYC)."]}}